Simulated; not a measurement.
{"formula": "SrHfSi2O7", "space_group": "C2", "property": "refractive index and optical absorption", "method": {"name": "r²SCAN by independent particles, moved to HSE06's gap, without excitons, local fields, phonons or spin–orbit coupling", "program": "dft", "known_error": "In our tests on 54 crystals with direct gaps over 1.2 eV, it missed the refractive index measured below the gap by 3% on average, while Abbe numbers were about a quarter too high, and absorption near the edge was often only half the measured."}, "notes": ["The onsets share the error of HSE06's gap. In our tests on 19 crystals other than halides to which it gave over 6 eV, HSE06 missed the measured gap, mostly an edge of absorption, by 0.65 eV on average, and was usually too narrow.", "The remaining notes are on the crystal's structure and ground state.", "The gap in r²SCAN is typically 20 to 30% too narrow, by our tests."], "values": {"refractive_index_at_long_wavelengths": 1.73, "electronic_permittivity": 3.0, "refractive_index_at_589_nm": 1.75, "refractive_index_at_589_nm_by_polarisation": {"at 5° from c": 1.72, "along b": 1.75, "nearly perpendicular to the bc plane": 1.77}, "birefringence_at_long_wavelengths": 0.042, "birefringence_at_589_nm": 0.044, "abbe_number": 61, "onset_of_direct_absorption_at_1_per_μm_eV": 7.19, "onset_above_band_gap_eV": 0.33, "onset_of_direct_absorption_at_10_per_μm_eV": 7.42, "direct_absorption_at_589_nm_per_μm": 0, "efficiency_of_an_ideal_solar_cell_0.5_μm_thick_by_direct_absorption_percent": 0.0}, "structure": {"cell": {"a": 7.023, "b": 8.707, "c": 4.674, "beta": 100.18}, "sites": [["Sr", "2a", 0, 0, 0], ["Hf", "2a", 0, 0.5993, 0], ["Si", "4c", 0.2095, 0.2749, 0.4256], ["O", "2b", 0, 0.2101, 0.5], ["O", "4c", 0.1361, 0.7794, 0.276], ["O", "4c", 0.1737, 0.436, 0.2461], ["O", "4c", 0.2218, 0.6428, 0.7806]], "relaxed_in": "r²SCAN", "starting_structure": "a calculated one from the Open Quantum Materials Database"}, "ground_state": {"method": "r²SCAN", "program": "dft", "energy_above_hull_meV_per_atom": 26, "magnetic_order": "none"}, "notes_on_the_results": {"notes": ["Every transition is moved up by 1.12 eV, which makes the least direct gap 6.86 eV, as in HSE06. That is also its band gap.", "The transition across r²SCAN's least direct gap, at Γ, is weak: its Kane energy 2|p|²/m is 0.41 eV, as a mean over polarisations. The first transition at that point whose mean Kane energy is 1 eV or more lies 0.95 eV higher.", "Direct absorption that is under 1 per μm, but can still matter in a thick piece, begins at the least direct gap of 6.86 eV.", "Some polarisation reaches 1 per μm at 7.16 eV, and at 7.34 eV all of them do, a spread of 0.17 eV. The first polarisation lies at 29° from c and the last at 43° from a, 86° apart.", "Up to 14 eV, the mean ε₂, smoothed by 0.1 eV, has peaks of 2.8 at 8.4 eV, 3.3 at 11.4 eV and 3.4 at 12.1 eV.", "The remaining notes are on the crystal's structure and ground state.", "The crystal lies 26 meV per atom above another structure of this formula, one from OQMD in space group P2_1/c."]}, "run_times": {"this_property": ["HSE06 single point with band energies (11 atoms, 36 k-points, bands at 6 k-points): 13 s on 16 vCPUs (AMD EPYC).", "r²SCAN single point with independent-particle optics (11 atoms, 120 k-points, 60-point k-mesh for the optics, 87 bands, k·p interpolation between the k-points): 51 s on 4 vCPUs (AMD EPYC).", "r²SCAN single point with independent-particle optics (11 atoms, 120 k-points, 1 k-point for the optics, 33 empty bands): 19 s on 4 vCPUs (AMD EPYC).", "Together these used 8.1 vCPU-minutes."]}}